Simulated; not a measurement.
{"material": "amorphous SiO₂/largely crystalline HfO₂ with an oxide layer of 50% Be and 50% P, at 3.6×10¹⁴ cations/cm²", "family": "thinner and thicker dipole layers between amorphous silica and largely crystalline hafnia", "design": {"dopant": "P", "codopant": "Be", "share": 50, "cations": 4}, "added_cations_1e14_per_cm2": {"Be": 1.81, "P": 1.81}, "method": "Learned potentials made this structure. NEP89 quenched the two films, and PET-MAD relaxed them, and then, with every mass set to 25 u, melted the middle of the stack at 5000 K, held it at 3200 K for 4.5 ps, cooled it to 1400 K in 9 ps and then to 100 K, and relaxed it. r²SCAN at 500 eV (PAW, Γ point, dipole correction) then relaxed it for up to 12 steps, towards 0.12 eV/Å. Atoms tagged 0 stayed where the potentials put them, and those tagged 2 moved as one body. The undoped stacks' and crystalline oxides' values were calculated beforehand in the DFT code, with the same PAW files. A threshold shift is the vacuum step of a blank, which is the same stack with a layer of HfO₂, less this stack's. In trials with P alone, at eight cations a cell, no chain of bonds joined the silica to the hafnia in 3 of 16 cells. The shift of such a cell is that of two separate faces with the oxide between them, and not of a bonded gate stack. The blank's layer has as many cations as this one. What HSE06 adds to the blank is taken from a blank with eight. No cell was tested for whether bonds still join the silica to the hafnia.", "check_against_measurements": "At this dose the method failed its check. With La, Al and Y, mean shifts from the blank were 0.165 V off, where predicting no shift gives 0.166, though the three came out in the measured order. From the stack with no layer, which wasn't the check's zero, they were 0.05 V off. The measured values were interpolated or scaled from other doses, and the other elements and quantities are unchecked at this one. No measured shift was compared for Be. No measured shift was compared for P.", "limits": "There is no silicon channel, gate metal or fixed charge, and the layer was put at the interface by hand. The potentials have no explicit long-range electrostatics. PET-MAD's energies favour large dipoles more than r²SCAN's do, so it probably exaggerates differences between layers. The slab's free faces can set its gap. The melt's height is fixed by an assumed volume for each oxide, which the added thickness mostly repeats.", "note": "This is one small glass. Its step scatters from glass to glass by 0.6 to 1.2 V, depending on the layer, so only the mean of many is a prediction. A state's shares are as the DFT code divides it among the atoms, and another division would give other shares.", "zero_of_the_shifts": "The blank only adds HfO₂ to HfO₂, which should shift nothing, yet its vacuum step lies 0.21 ± 0.05 V from that of the stack with no layer, for an unknown cause. So the zero of these shifts is unsure by about that much, and those from the blank were mostly more negative than the measured ones. This layer's mean shift is negative from the blank and positive from the stack with no layer, so the calculation doesn't show which way it moves a threshold.", "threshold_shift_of_all_cells_V": {"mean": -0.17, "standard_error": 0.089, "cells": 127, "mean_from_the_stack_with_no_layer": 0.041}, "r2SCAN": {"vacuum_step_hafnia_less_silica_eV": -1.2, "slab_gap_eV": 4.376, "highest_filled_state_shares": {"O": 0.95, "Si": 0.0, "Hf": 0.05, "Be": 0.0, "P": 0.0}, "lowest_empty_state_shares": {"O": 0.39, "Si": 0.0, "Hf": 0.61, "Be": 0.0, "P": 0.0}, "threshold_shift_V": -0.171, "largest_force_left_eV_per_angstrom": 0.094, "dopants": {"Be": {"effective_coordination_number": 3.48, "oxygen_bond_angstrom": 1.576, "share_of_its_oxygens_on_Si": 0.33, "share_of_its_oxygens_on_Hf": 0.67}, "P": {"effective_coordination_number": 3.95, "oxygen_bond_angstrom": 1.533, "share_of_its_oxygens_on_Si": 0.12, "share_of_its_oxygens_on_Hf": 0.75}}, "Si_O_Si_bridges": 43, "oxygens_on_one_Si": 10, "O_O_bonds": 0}, "structure_from_the_learned_potentials": {"cell_angstrom": [10.5, 10.5, 28.0], "elements": "O O O O O O O O O Si O O Si Si O Si Si Si O O O O O O O Si O O O O O Si O O O O O O O O O O Si Si Si O Si O O O Si O O O Si Si O O Si Si Si O Si O Si Si O O Si O Si Si O Hf O O O O O O O Hf Hf O O O Hf Hf O Hf O O O Hf Hf O Hf O O O Hf O O O O O O Hf O O O O Hf O O Hf O Hf Hf O O O O Hf O Hf O O O O O Hf O Hf Hf O Hf Hf O Hf O Hf O O O O Be O P O O O Be O P", "tags": "10010001001010111010110111011000110111100011001000000010111011111011000022212112122111212112221111111212121121222111112212211211122222122122212211111111111", "positions_angstrom": [[1.925, 2.427, 10.487], [7.977, 2.748, 6.997], [0.426, 9.484, 7.58], [0.655, 9.246, 14.548], [2.584, 2.646, 5.87], [4.185, 0.449, 6.331], [9.515, 9.741, 5.393], [1.366, 5.891, 9.766], [2.039, 4.202, 7.896], [7.746, 1.691, 8.193], [8.137, 0.381, 11.776], [6.371, 1.012, 7.736], [2.765, 1.428, 9.501], [0.568, 9.525, 5.953], [6.275, 4.237, 13.57], [5.302, 4.922, 9.874], [0.855, 5.45, 11.189], [9.56, 9.828, 8.367], [6.958, 9.053, 10.144], [1.297, 8.131, 5.456], [8.486, 6.239, 10.221], [4.22, 2.019, 9.057], [8.597, 4.931, 5.756], [8.513, 8.29, 12.038], [7.197, 2.24, 9.615], [0.853, 2.721, 11.663], [0.085, 3.268, 6.368], [7.827, 5.86, 12.706], [5.65, 5.857, 11.177], [8.351, 9.051, 7.612], [9.152, 0.88, 8.197], [5.559, 10.349, 6.989], [5.331, 2.48, 15.215], [10.357, 6.528, 11.927], [2.138, 6.81, 7.632], [2.647, 0.018, 10.252], [9.534, 9.476, 9.94], [8.416, 2.576, 13.461], [2.132, 5.618, 12.154], [9.245, 4.48, 8.34], [2.243, 1.184, 8.022], [7.773, 6.522, 7.707], [8.761, 6.746, 11.717], [3.034, 9.568, 11.518], [9.147, 3.828, 6.831], [1.614, 5.299, 5.573], [5.583, 2.068, 9.963], [8.038, 7.598, 5.37], [1.598, 0.23, 5.62], [6.657, 4.666, 8.967], [1.607, 3.85, 6.378], [4.051, 5.562, 8.89], [10.165, 6.702, 6.736], [6.602, 9.758, 5.849], [8.979, 1.17, 12.933], [1.216, 6.734, 6.296], [1.509, 3.32, 13.037], [8.948, 8.529, 15.98], [5.44, 9.548, 9.878], [2.69, 1.112, 6.453], [6.181, 5.729, 12.71], [1.912, 8.482, 11.886], [8.27, 9.492, 10.976], [4.374, 8.814, 10.862], [9.761, 9.757, 15.365], [8.066, 5.465, 8.887], [5.185, 3.489, 10.677], [0.055, 4.044, 11.123], [8.619, 6.443, 6.334], [5.19, 9.317, 8.221], [2.451, 5.576, 8.644], [8.099, 9.102, 6.0], [5.676, 3.887, 20.812], [4.206, 7.387, 22.2], [2.911, 2.14, 22.575], [4.228, 2.099, 18.047], [5.353, 9.137, 22.625], [9.954, 5.876, 17.353], [10.169, 0.254, 16.574], [8.206, 3.888, 20.622], [7.728, 5.905, 15.468], [6.793, 5.637, 21.103], [1.542, 2.14, 21.1], [7.638, 3.449, 16.492], [1.856, 5.552, 19.003], [0.1, 6.528, 14.638], [1.543, 9.139, 21.098], [4.117, 6.805, 15.226], [0.104, 2.137, 22.626], [3.274, 0.361, 18.49], [2.522, 5.649, 14.473], [2.912, 9.142, 22.572], [2.91, 5.643, 22.574], [4.206, 0.387, 22.202], [8.416, 3.826, 18.499], [1.831, 1.921, 18.853], [2.904, 3.796, 18.502], [1.926, 3.705, 16.752], [7.5, 5.582, 18.496], [3.908, 3.715, 13.432], [1.492, 7.296, 13.48], [2.956, 7.389, 20.615], [2.454, 6.791, 16.659], [5.351, 5.636, 22.625], [9.06, 0.139, 14.177], [8.161, 5.64, 22.579], [10.009, 2.886, 17.932], [5.676, 3.228, 17.269], [0.426, 3.889, 20.813], [2.57, 0.251, 16.642], [0.427, 7.389, 20.812], [0.105, 9.139, 22.625], [9.457, 7.388, 22.205], [3.196, 0.032, 12.851], [6.862, 2.586, 18.813], [8.286, 6.918, 17.008], [10.324, 3.827, 15.106], [2.329, 10.336, 14.637], [4.205, 3.886, 22.203], [8.206, 0.388, 20.621], [2.009, 9.169, 18.921], [8.162, 2.14, 22.58], [8.208, 7.387, 20.621], [8.338, 4.129, 14.787], [4.602, 4.629, 18.11], [6.794, 2.139, 21.105], [5.312, 8.212, 16.172], [6.968, 8.3, 18.073], [3.023, 8.302, 14.454], [2.956, 0.389, 20.616], [5.678, 0.389, 20.813], [9.459, 0.387, 22.204], [0.428, 0.388, 20.809], [1.541, 5.64, 21.099], [2.662, 7.336, 18.544], [5.353, 2.138, 22.63], [6.794, 9.138, 21.102], [0.799, 1.816, 16.964], [5.68, 7.388, 20.812], [9.456, 3.888, 22.207], [8.162, 9.141, 22.578], [0.912, 5.458, 16.077], [2.954, 3.889, 20.619], [0.103, 5.639, 22.628], [4.992, 9.83, 18.13], [1.275, 1.582, 14.904], [2.575, 4.555, 13.261], [5.489, 0.563, 10.544], [5.519, 8.458, 17.678], [5.292, 6.681, 13.61], [10.421, 1.498, 12.154], [4.882, 4.799, 15.569], [0.806, 2.883, 14.323], [4.62, 7.402, 18.362], [5.01, 3.744, 14.437]]}, "structure_after_r2SCAN": {"cell_angstrom": [10.5, 10.5, 28.0], "elements": "O O O O O O O O O Si O O Si Si O Si Si Si O O O O O O O Si O O O O O Si O O O O O O O O O O Si Si Si O Si O O O Si O O O Si Si O O Si Si Si O Si O Si Si O O Si O Si Si O Hf O O O O O O O Hf Hf O O O Hf Hf O Hf O O O Hf Hf O Hf O O O Hf O O O O O O Hf O O O O Hf O O Hf O Hf Hf O O O O Hf O Hf O O O O O Hf O Hf Hf O Hf Hf O Hf O Hf O O O O Be O P O O O Be O P", "tags": "10010001001010111010110111011000110111100011001000000010111011111011000022212112122111212112221111111212121121222111112212211211122222122122212211111111111", "positions_angstrom": [[2.015, 2.258, 10.492], [7.977, 2.748, 6.997], [0.426, 9.484, 7.58], [0.924, 8.986, 14.522], [2.584, 2.646, 5.87], [4.185, 0.449, 6.331], [9.515, 9.741, 5.393], [1.391, 5.811, 9.808], [2.039, 4.202, 7.896], [7.746, 1.691, 8.193], [8.237, 0.238, 11.857], [6.371, 1.012, 7.736], [2.814, 1.257, 9.497], [0.568, 9.525, 5.953], [6.504, 4.067, 13.506], [5.299, 4.883, 9.862], [0.983, 5.27, 11.233], [9.56, 9.828, 8.367], [7.042, 8.994, 10.137], [1.297, 8.131, 5.456], [8.603, 6.205, 10.198], [4.266, 1.83, 9.043], [8.597, 4.931, 5.756], [8.661, 8.175, 12.009], [7.205, 2.219, 9.626], [0.995, 2.526, 11.706], [0.085, 3.268, 6.368], [8.013, 5.722, 12.667], [5.754, 5.732, 11.19], [8.351, 9.051, 7.612], [9.152, 0.88, 8.197], [5.559, 10.349, 6.989], [5.778, 2.318, 15.22], [10.502, 6.349, 11.998], [2.138, 6.81, 7.632], [2.689, -0.173, 10.218], [9.595, 9.452, 9.929], [8.614, 2.333, 13.557], [2.305, 5.36, 12.144], [9.245, 4.48, 8.34], [2.243, 1.184, 8.022], [7.773, 6.522, 7.707], [8.929, 6.635, 11.705], [3.139, 9.374, 11.476], [9.147, 3.828, 6.831], [1.614, 5.299, 5.573], [5.597, 1.989, 9.966], [8.038, 7.598, 5.37], [1.598, 0.23, 5.62], [6.657, 4.666, 8.967], [1.607, 3.85, 6.378], [4.051, 5.562, 8.89], [10.165, 6.702, 6.736], [6.602, 9.758, 5.849], [9.161, 0.931, 13.008], [1.216, 6.734, 6.296], [1.759, 3.063, 13.039], [9.316, 8.223, 16.027], [5.523, 9.493, 9.872], [2.69, 1.112, 6.453], [6.383, 5.555, 12.682], [2.084, 8.246, 11.904], [8.356, 9.392, 10.988], [4.49, 8.678, 10.813], [10.057, 9.481, 15.383], [8.066, 5.465, 8.887], [5.126, 3.426, 10.603], [0.18, 3.863, 11.214], [8.619, 6.443, 6.334], [5.19, 9.317, 8.221], [2.451, 5.576, 8.644], [8.099, 9.102, 6.0], [6.342, 3.445, 20.806], [4.872, 6.946, 22.193], [3.576, 1.699, 22.568], [4.756, 1.664, 18.011], [6.019, 8.695, 22.619], [10.375, 5.448, 17.407], [10.517, -0.033, 16.583], [8.871, 3.447, 20.616], [8.067, 5.628, 15.559], [7.458, 5.195, 21.097], [2.208, 1.698, 21.093], [8.16, 3.144, 16.527], [2.438, 5.118, 18.997], [0.438, 6.25, 14.762], [2.209, 8.697, 21.091], [4.459, 6.586, 15.237], [0.77, 1.695, 22.62], [3.753, -0.045, 18.462], [2.84, 5.411, 14.438], [3.577, 8.7, 22.566], [3.575, 5.201, 22.567], [4.872, -0.055, 22.196], [8.974, 3.5, 18.508], [2.374, 1.515, 18.865], [3.438, 3.369, 18.478], [2.392, 3.34, 16.747], [7.986, 5.23, 18.62], [4.153, 3.395, 13.518], [1.745, 7.038, 13.524], [3.622, 6.947, 20.609], [2.855, 6.472, 16.682], [6.017, 5.195, 22.619], [9.297, -0.137, 14.22], [8.826, 5.198, 22.572], [10.568, 2.541, 18.001], [6.23, 2.795, 17.317], [1.092, 3.448, 20.807], [2.95, -0.083, 16.634], [1.093, 6.948, 20.806], [0.77, 8.697, 22.619], [10.123, 6.947, 22.199], [3.37, -0.182, 12.802], [7.458, 2.178, 18.809], [8.741, 6.581, 17.078], [10.688, 3.559, 15.106], [2.62, 10.039, 14.614], [4.871, 3.445, 22.197], [8.872, -0.053, 20.614], [2.576, 8.742, 18.92], [8.828, 1.699, 22.574], [8.873, 6.946, 20.614], [8.714, 3.894, 14.817], [5.145, 4.198, 18.094], [7.459, 1.697, 21.099], [5.811, 7.903, 16.13], [7.451, 7.969, 18.099], [3.296, 8.05, 14.475], [3.622, -0.053, 20.61], [6.344, -0.053, 20.807], [10.124, -0.054, 22.197], [1.093, -0.053, 20.803], [2.207, 5.199, 21.093], [3.216, 6.912, 18.566], [6.018, 1.696, 22.623], [7.46, 8.697, 21.096], [1.269, 1.434, 16.985], [6.346, 6.946, 20.806], [10.122, 3.446, 22.2], [8.828, 8.699, 22.572], [1.343, 5.104, 16.105], [3.619, 3.447, 20.612], [0.769, 5.197, 22.621], [5.472, 9.459, 18.095], [1.609, 1.292, 14.914], [2.847, 4.293, 13.252], [5.568, 0.49, 10.585], [6.019, 8.106, 17.636], [5.551, 6.537, 13.595], [10.579, 1.292, 12.206], [5.17, 4.638, 15.53], [1.131, 2.586, 14.341], [5.154, 6.997, 18.283], [5.314, 3.548, 14.454]]}, "run_times": ["melt and quench of 2 cells with the learned potential PET-MAD, 64 runs (155 atoms): 3,953 to 5,178 s each on 4 vCPUs (AMD EPYC).", "r²SCAN relaxation, 128 runs (155 atoms): 99 to 904 s each on 16 vCPUs (AMD EPYC, Intel Xeon).", "HSE06 single point, 3 runs (155 atoms): 358 to 512 s each on 16 vCPUs (AMD EPYC)."]}